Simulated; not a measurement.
{"formula": "Gd3Ir", "space_group": "Pnma", "property": "surface energy and work function", "of": {"face": "(0 0 1)", "termination": "2 Gd, with Gd at 0.15 Å beneath it as cut"}, "method": {"name": "r²SCAN on a slab", "program": "dft", "known_error": "In our r²SCAN tests on four faces of Fe and Ni, work functions were 0.25 to 1.0 eV too low, and Fe's mean surface energy matched measurement; other magnets' are untested."}, "notes": ["The slab was started in the crystal's magnetic order, and no other was tried at the face.", "The surface stress is rough: in our test on one face of a metal, it went from 0.8 to 1.9 N/m with the mesh and the thickness.", "The moments are sizes, for each element's outermost atoms, however deep those lie. Each is within a sphere whose radius is about 0.4 of its atom's shortest bond, so a change in that bond at the face changes the value by that alone.", "The cut breaks 25.8 Gd–Gd (3.63 to 3.80 Å) and 8.6 Gd–Ir (2.87 to 2.89 Å) bonds per nm², for the two new faces together.", "The slab is bare and stoichiometric. A learned potential (PET-OMat, with Tb for Gd) chose its cut and starting positions, from which r²SCAN relaxed it. A reconstruction may have been missed, and no other thickness was tried.", "The values leave out spin–orbit coupling.", "The remaining notes are on the crystal's structure and ground state.", "r²SCAN can choose the wrong magnetic order in a metal."], "values": {"surface_energy_J_per_m2": 1.23, "work_function_eV": 2.8, "tensile_surface_stress_averaged_over_directions_N_per_m": 1.3, "outer_atoms_move_out_from_slab_middle_A": {"Gd": -0.12}, "moment_within_spheres_of_topmost_atoms_μB": {"Gd": 7.22}, "their_moment_within_spheres_in_the_crystal_μB": {"Gd": 7.2}}, "structure": {"cell": {"a": 7.152, "b": 9.761, "c": 6.417}, "sites": [["Gd", "4c", 0.043, 0.25, 0.1503], ["Gd", "8d", 0.1721, 0.0668, 0.6743], ["Ir", "4c", 0.3803, 0.25, 0.9401]], "relaxed_in": "r²SCAN", "starting_structure": "a calculated one from the Open Quantum Materials Database", "slab": {"atoms": 32, "thickness_A": 12.8, "surface_cell": {"a": 7.15, "b": 9.76, "gamma": 90.0}}}, "ground_state": {"method": "r²SCAN", "program": "dft", "energy_above_hull_meV_per_atom": 5, "magnetic_order": "ferromagnetic"}, "notes_on_the_results": {"notes": ["Another cut of this face gives 1.04 J/m²."]}, "run_times": {"this_property": ["The learned potential PET-OMat, first guess at the structure, which DFT may not use (16 atoms): 12 s on 4 vCPUs (AMD EPYC).", "The learned potential PET-OMat, screening and relaxations of candidate slabs, 3 runs (at most 96 atoms): from 52 s (1 face) to 3.4 min (14 faces) on 16 vCPUs, summing to 5.3 min.", "r²SCAN relaxation in a fixed cell, 4 runs (32 atoms, spin-polarised, cell with vacuum): from 3.4 min (36 k-points, 6 steps) to 11 min (24 k-points, 8 steps) on 16 vCPUs, summing to 29 min.", "r²SCAN single point, 7 runs (spin-polarised): from 85 s (16 atoms, 540 k-points) to 6.4 min (32 atoms, 48 k-points, cell with vacuum) on 16 vCPUs, summing to 23 min.", "Together these used 15 vCPU-hours.", "These runs were for 4 cuts of its faces together."]}}